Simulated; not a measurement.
{"property": "migration barrier of a dopant or an impurity", "host": "ZrO2", "host_structure": "monoclinic", "guest": "Ga", "defect": "interstitial Ga", "charge": 1, "unpaired_electrons": 0, "choice_of_charge": "A rough first look in r²SCAN tried the charges +3 and +1. This one was taken as the lowest of those over part of the gap. It needn't be the stable one at a given Fermi level.", "definition": "The highest point of the lowest path that was found on which the guest can travel without end in at least one direction, counted from the defect's lowest form (a form is a relaxed local minimum), at a fixed charge and spin. As for diffusion in equilibrium, the path needn't pass through that form, though a guest that starts there has to get out of it first. The guest may take a host atom's site while that atom stays beside it (within 3.3 Å for the lowest form, unless the path has a lower one, and about 4.7 Å on the way, or 0.3 Å more in the larger cell). It leaves out the energy to form the defect, and any trapping at others.", "method": "Plane-wave PAW DFT in our DFT code, on the host's r²SCAN lattice, with the supercell fixed and all atoms free. Forms were relaxed from many starts and joined by climbing-image elastic bands, in r²SCAN at 420 eV, in 96 sites with one mean-value k-point. The search then went on from its low forms and hops in 240 sites with the Γ point. In all it took 141 relaxations and 91 bands in r²SCAN. r²SCAN's barrier is from single points on the deciding structures, at 520 eV with one mean-value k-point. HSE06's adds to each of those the change from r²SCAN to HSE06 in the 96-site cell, where both relaxed the forms and the bands. HSE06 had no search of its own. The barrier has no spin polarisation. Single points at 420 eV, with the searches' k-points, then tested the lowest form and the highest saddle against r²SCAN's triplet and, if that lay under 2.5 eV above, against a start with opposite spins. Warnings about magnetism can come from those. A charged cell has a uniform background, and no correction, which would nearly cancel in a barrier. There is no zero-point, thermal, spin–orbit or added dispersion term.", "known_errors": "Against measured barriers of interstitials, r²SCAN missed 13 in covalent semiconductors, mostly silicon, by 0.11 eV on average (at worst 0.75 too low); 5 of H, Li and He in TiO₂, SnO₂ and In₂O₃ by 0.42 eV on average (at worst 1.15 too low); and 10 loosely measured ones, most in nitrides, by 0.43 eV on average (at worst 1.15 too low). HSE06 did about as well. None was of a halogen or in HfO₂, ZrO₂ or Al₂O₃, and a measured barrier can include trapping or be along a harder direction. The search can miss a lower form or path. A second one, with other random starts and twice the effort, moved 3 of 97 barriers by over 0.1 eV. VASP, on the same structures, came within 0.02 eV of 18 r²SCAN barriers of closed-shell defects in hosts with a gap, on average, and 0.11 at worst.", "migration_barrier_eV": {"r2SCAN": 2.65, "HSE06": 2.56}, "r2SCAN_barrier_is_for_travel": "along [1 0 1]", "directions": {"about": "These are r²SCAN's as relaxed, and those by extent count from form A. Directions and planes are in the conventional cell, and stand for their equivalents, which together may span more dimensions than one path does. All but the lowest had a lighter search, and so are upper bounds.", "r2SCAN_barriers_by_extent_of_travel_eV": {"along [1 0 1]": 2.65, "in all three dimensions": 2.73}}, "path": {"about": "Structures and energies here are r²SCAN's as relaxed, before the final single points, and energies count from form A. A letter stands for all of a form's copies by symmetry, and a hop may be taken either way. Up to five of the lowest forms are listed, with those on the path. Other atoms than those named may lie well off their sites.", "forms": {"A": {"r2SCAN_energy_eV": 0.0, "is": "Ga between the sites. Nearest to the guest are 2 O at 1.86 to 1.92 Å and 2 O at 2.12 to 2.27 Å."}, "B": {"r2SCAN_energy_eV": 0.55, "is": "Ga 0.9 Å from a site of Zr, with a displaced Zr atom 2.5 Å from it. Nearest to the guest are 3 O at 1.90 to 1.93 Å."}, "C": {"r2SCAN_energy_eV": 1.72, "is": "Ga between the sites. Nearest to the guest are 3 O at 1.86 to 1.97 Å."}, "D": {"r2SCAN_energy_eV": 1.96, "is": "Ga between the sites. Nearest to the guest are 3 O at 1.95 to 1.99 Å and 1 O at 2.22 Å."}, "E": {"r2SCAN_energy_eV": 2.24, "is": "Ga between the sites. Nearest to the guest are 3 O at 1.81 to 2.07 Å."}}, "hops": [{"hop": 1, "between": ["D", "A"], "largest_moves": "Zr by 1.4 Å", "r2SCAN_energies_along_it_eV": [1.96, 2.14, 1.42, 0.25, 0.0]}, {"hop": 2, "between": ["B", "D"], "largest_moves": "Ga by 2.5 Å", "r2SCAN_energies_along_it_eV": [0.55, 0.84, 1.67, 2.22, 2.65, 2.25, 1.96], "is_the_highest": true}, {"hop": 3, "between": ["B", "C"], "largest_moves": "Ga by 1.8 Å", "r2SCAN_energies_along_it_eV": [0.55, 0.88, 1.87, 2.57, 2.07, 1.72]}, {"hop": 4, "between": ["C", "A"], "largest_moves": "Zr by 1.3 Å and Ga by 0.5 Å", "r2SCAN_energies_along_it_eV": [1.72, 1.83, 1.27, 0.37, 0.0]}, {"hop": 5, "between": ["A", "A"], "largest_moves": "Ga by 2.2 Å", "r2SCAN_energies_along_it_eV": [0.0, 0.19, 0.82, 1.17, 0.36, 0.0]}], "a_sequence_of_hops_that_repeats": [1, 2, 3, 4, 5], "at_the_highest_saddle": "Nearest to the guest are 1 O at 1.84 Å and 2 O at 2.05 to 2.17 Å."}, "r2SCAN_as_relaxed_by_sites_in_the_supercell_eV": {"96": 2.78, "240": 2.65, "96, for the larger cell's form and saddle": 2.79}, "structures": {"about": "The cells are the host's r²SCAN ones. The atoms are those within 4.5 Å of the guest, in Å from it, as r²SCAN relaxed them. The saddle needn't lie beside the lowest form.", "space_group": "P2_1/c (14)", "conventional_cell_ang": [[5.154, 0.0, 0.0], [0.0, 5.226, 0.0], [-0.872, 0.0, 5.259]], "supercell_ang": [[-3.41, 10.451, -10.518], [3.41, 10.451, 10.518], [14.59, 0.0, 5.259]], "lowest_form": ["Ga 0.00 0.00 0.00", "O 1.22 -1.41 -0.04", "O 0.93 1.22 -1.15", "O -1.00 -1.02 -1.56", "O -1.68 -1.16 0.99", "Zr -1.00 0.50 2.37", "Zr -0.54 2.67 -0.20", "O 0.78 -0.62 2.57", "O 0.15 2.18 1.77", "Zr 2.69 0.06 -0.84", "Zr -0.56 -2.75 -0.29", "Zr -2.79 0.06 -0.67", "O -2.29 1.58 0.77", "O -1.55 1.58 -1.91", "Zr 0.00 0.50 -3.01", "O 1.74 -0.63 -2.67", "Zr 2.01 -2.15 1.92", "O 3.11 1.51 0.66", "O 0.28 -3.27 1.58", "O 3.58 -1.02 0.87", "O 1.22 3.73 -0.01", "Zr 1.97 3.11 1.91", "O -3.95 -1.49 -0.01", "O -2.06 -1.08 3.58", "O 0.70 -4.11 -1.03", "O -3.42 -0.61 -2.60", "Zr -3.23 -2.15 1.96", "O 1.17 1.98 -3.70", "O -2.10 -3.78 0.69", "O 3.60 1.59 -1.99", "O -0.20 1.11 4.27", "O -1.64 -3.61 -1.94", "O -0.71 -1.02 -4.32"], "highest_saddle": ["Ga 0.00 0.00 0.00", "O 0.05 -1.31 -1.29", "O 1.66 1.07 -0.55", "O -0.72 -1.18 1.68", "O -0.50 1.66 -1.57", "O 1.99 -1.42 0.59", "O -1.26 1.70 1.54", "Zr 0.36 2.62 0.29", "Zr -2.61 0.27 0.93", "Zr 0.93 0.46 -2.59", "Zr 0.39 -2.79 0.27", "Zr 0.01 0.46 3.02", "O 1.19 1.89 2.17", "Zr 3.36 -0.02 -0.20", "O -2.57 -0.68 -2.19", "O -3.00 -1.66 0.54", "O 2.66 -0.62 -2.16", "O 1.67 -0.71 3.25", "Zr -1.41 -2.15 -2.78", "O -3.61 1.15 -0.49", "O 0.18 -1.05 -3.87", "O -0.77 -3.72 -1.36", "Zr -2.25 -2.34 2.55", "O 1.19 -3.37 2.15", "O -1.20 -3.82 1.30", "O 2.11 3.66 0.53", "O 2.10 1.96 -3.18", "O -0.27 4.14 -1.11", "Zr 2.86 -2.19 2.47", "Zr -1.38 3.05 -2.81", "O -0.26 1.49 -4.14", "O 3.99 1.45 1.24", "O -3.31 -0.53 2.92", "O 1.60 -4.16 -0.47"]}, "warnings_in_any_run_including_those_set_aside": {"cutoff_below_recommended": "The cutoff of 420 eV is below the recommended 500 eV.", "changed_orbitals": "An atom's p, d or f electrons moved to other orbitals or atoms between two SCF runs.", "neb_electronic_states": "The barrier may be based on energies from two different electronic states.", "neb_end_point": "The first end point is at least 2.168 eV higher than another geometry on the same side of the energy maximum, so the barrier from this end point is underestimated.", "lost_moment": "An atom or the cell lost its initial magnetic moment."}, "run_times": ["a first look at one charge, with several r²SCAN relaxations side by side, in our DFT code (97 atoms): 314 s on 16 vCPUs (AMD EPYC).", "a stretch of the search, which is many r²SCAN relaxations and elastic bands, in our DFT code, 4 runs (97 to 241 atoms): 200 to 6,743 s each on 16 vCPUs (AMD EPYC).", "r²SCAN single point, in our DFT code, 2 runs (97 atoms): 21 to 23 s each on 16 vCPUs (AMD EPYC).", "r²SCAN single point, at the higher cutoff and on the finer mesh, in our DFT code, 5 runs (241 atoms): 72 to 81 s each on 16 vCPUs (AMD EPYC).", "relaxations in r²SCAN and then in HSE06, in our DFT code (97 atoms): 128 s on 16 vCPUs (AMD EPYC).", "elastic bands in r²SCAN and then in HSE06, with their ends' relaxations, in our DFT code, 4 runs (97 atoms): 624 to 925 s each on 16 vCPUs (AMD EPYC).", "HSE06 single point, in our DFT code (97 atoms): 73 s on 16 vCPUs (AMD EPYC).", "r²SCAN single points that test a closed shell against spin-polarised states, in our DFT code (241 atoms): 276 s on 16 vCPUs (AMD EPYC).", "r²SCAN and HSE06 single points that test a closed shell against spin-polarised states, in our DFT code, 2 runs (97 atoms): 421 to 527 s each on 16 vCPUs (AMD EPYC)."]}